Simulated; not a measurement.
{"formula": "K2VBr4Cl2", "space_group": "C2/m", "property": "orbital make-up of the electronic states", "method": {"name": "r²SCAN+U+rVV10 (U = 1 eV on V), with Löwdin's projections of the states", "program": "our DFT code", "known_error": "In our tests on eleven compounds of Cr to Ni, VASP's U, which acts on other orbitals than our DFT code's, gave the d states 1 to 9 points more of the valence edge, in one made the lowest empty state another band's, and moved the d states' centre up by up to 0.4 eV and the anion's p down by up to 0.6 in the five where those were compared, while another choice of orbitals often changes a share by 10 to 60% of itself."}, "notes": ["Our DFT code projects the states on free atoms' orbitals, made orthogonal by Löwdin's method, and our own script averages over energy, so counts and shares are approximate.", "A shell's centre is the mean energy of the middle 80% of its filled states, over all its element's atoms, and its marks are the means around their 10% and 90% points. Its count includes its share of the bonds, so a formally empty shell has one too.", "Energies are from the valence-band top, and states are counted down to −17 eV. A shell may have gaps between its marks, so its centre is a mean and needn't be a level. Weight in a distant band can pull a mark far out, and the centre too.", "The U lowers the filled states of the shell that it acts on and raises the empty ones, so these figures depend on its size.", "The shares of the highest filled and the lowest empty state are means over any states that are degenerate with them. Those within 0.3 eV can differ, since a flatter band nearby can outweigh that state.", "The rest of the states lies in shells that aren't named, such as most elements' outer s, or in no orbital, as between the atoms. Most metals' empty p shells aren't projected on, so their neighbours' counts and shares take in part of that weight.", "These states are calculated without spin–orbit coupling, which would split Br 4p.", "The remaining notes are on the crystal's structure and ground state.", "In our tests on five chlorides and bromides, the gap in r²SCAN with a U was up to 1.5 eV too narrow.", "r²SCAN+U+rVV10 can choose the wrong magnetic order, or give one to a crystal that really has none.", "A U can give moments to a compound with one d electron that really has none, as it does the metal SrVO₃, and VO₂, whose ions really pair."], "caution": "The crystal's structure or ground state is in some doubt; see the notes after the results.", "structure": {"cell": {"a": 11.828, "b": 7.376, "c": 7.457, "beta": 129.54}, "sites": [["K", "4i", 0.249, 0, 0.7729], ["V", "2a", 0, 0, 0], ["Br", "8j", 0.0245, 0.2405, 0.2621], ["Cl", "4i", 0.2448, 0, 0.2089]], "relaxed_in": "r²SCAN+U+rVV10 (U = 1 eV on V)", "starting_structure": "a calculated one, made by putting other elements into a structure from the Materials Project or the Crystallography Open Database and relaxing it with the learned potential PET-OMat"}, "values": {"filled_shells": {"K 3p": {"electrons_per_atom": 6.0, "centre_eV": -12.17, "lower_mark_eV": -12.2, "upper_mark_eV": -12.1}, "V 3d": {"electrons_per_atom": 3.4, "centre_eV": -2.52, "lower_mark_eV": -5.3, "upper_mark_eV": -0.5}, "Br 4p": {"electrons_per_atom": 5.5, "centre_eV": -1.47, "lower_mark_eV": -3.1, "upper_mark_eV": -0.4}, "Cl 3p": {"electrons_per_atom": 5.4, "centre_eV": -2.52, "lower_mark_eV": -3.9, "upper_mark_eV": -0.7}}, "shares_within_0.3_eV_of_the_valence_band_top_percent": {"Br 4p": 84, "V 3d": 13, "Cl 3p": 3, "the rest": 1}, "shares_within_0.3_eV_of_the_conduction_band_bottom_percent": {"V 3d": 77, "Cl 3p": 13, "Br 4p": 8, "the rest": 2}, "shares_of_the_highest_filled_state_percent": {"Br 4p": 99}, "shares_of_the_lowest_empty_state_percent": {"V 3d": 81, "Cl 3p": 15, "Br 4p": 2, "the rest": 2}}, "ground_state": {"method": "r²SCAN+U+rVV10", "program": "our DFT code", "energy_above_hull_meV_per_atom": 7, "magnetic_order": "antiferromagnetic", "kind_of_order_is_decided_in_this_method": false}, "notes_on_the_results": {"notes": ["The highest energy at which K 3p holds most of the states is −12.10 eV, and the next band begins 7.50 eV above that.", "The remaining notes are on the crystal's structure and ground state.", "The magnetic order is undecided, since the lowest states are too close to rank with confidence.", "The electrons with a U may settle in several states, and this is the lowest that a search found in this cell."]}, "run_times": {"this_property": ["Our DFT code, r²SCAN+U+rVV10 single point with density of states (18 atoms, 75 k-points, 384-point k-mesh for the density of states, spin-polarised): 3.4 min on 16 vCPUs (Intel Xeon)."]}}